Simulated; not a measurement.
{"formula": "Ag5CuSe4", "space_group": "Immm", "property": "orbital make-up of the electronic states", "method": {"name": "r²SCAN, with Löwdin's projections of the states", "program": "our DFT code", "known_error": "In our tests on 61 crystals, our DFT code and VASP agreed within 0.05 eV on a centre and 1 point on a share nine times in ten, but another choice of orbitals often changes a share by 10 to 60% of itself, and typically moves a centre by 0.1 eV, or by 0.3 for an early metal's d and 0.7 for a metal's p."}, "notes": ["Our DFT code projects the states on free atoms' orbitals, made orthogonal by Löwdin's method, and our own script averages over energy, so counts and shares are approximate.", "A shell's centre is the mean energy of the middle 80% of its filled states, over all its element's atoms, and its marks are the means around their 10% and 90% points. Its count includes its share of the bonds, so a formally empty shell has one too.", "Energies are from the Fermi level, and states are counted down to −12 eV, or −17 for Se 4p. A shell may have gaps between its marks, so its centre is a mean and needn't be a level. Weight in a distant band can pull a mark far out, and the centre too.", "Densities of states are of both spins, and are converged to about 5%, except beside narrow peaks and in dips. Those at the Fermi level are averaged over about 0.1 eV, so beside a steep edge they take in its tail.", "The rest of the states lies in shells that aren't named, such as most elements' outer s, or in no orbital, as between the atoms. Most metals' empty p shells aren't projected on, so their neighbours' counts and shares take in part of that weight.", "These states are calculated without spin–orbit coupling, which would split Se 4p."], "values": {"filled_shells": {"Ag 4d": {"electrons_per_atom": 9.8, "centre_eV": -4.08, "lower_mark_eV": -5.2, "upper_mark_eV": -2.7}, "Cu 3d": {"electrons_per_atom": 9.7, "centre_eV": -2.32, "lower_mark_eV": -3.8, "upper_mark_eV": -1.2}, "Se 4p": {"electrons_per_atom": 4.8, "centre_eV": -3.21, "lower_mark_eV": -5.7, "upper_mark_eV": -0.6}}, "states_at_the_fermi_level_per_eV_per_atom": 0.42, "mean_states_per_eV_per_atom_in_ranges_from_the_fermi_level": {"−1.5 to 0 eV": 0.6, "−0.3 to 0 eV": 0.45, "0 to 0.3 eV": 0.33, "0 to 1.5 eV": 0.15}, "shares_at_the_fermi_level_percent": {"Se 4p": 68, "Ag 4d": 19, "Cu 3d": 7, "the rest": 6}, "states_at_the_fermi_level_per_eV_per_atom_of_its_element": {"Ag 4d": 0.16, "Cu 3d": 0.29, "Se 4p": 0.71}}, "structure": {"cell": {"a": 3.714, "b": 7.25, "c": 15.307}, "sites": [["Ag", "2a", 0, 0, 0], ["Ag", "8l", 0, 0.2982, 0.33], ["Cu", "2d", 0.5, 0, 0.5], ["Se", "4h", 0, 0.2284, 0.5], ["Se", "4j", 0.5, 0, 0.3093]], "relaxed_in": "r²SCAN", "starting_structure": "a calculated one from the Alexandria database"}, "ground_state": {"method": "r²SCAN", "program": "our DFT code", "energy_above_hull_meV_per_atom": 83, "magnetic_order": "none"}, "notes_on_the_results": {"notes": ["Within 1.5 eV of the Fermi level the density of states, per eV and atom and averaged over about 0.1 eV, is highest (0.90) at −0.95 eV. Within 1.5 eV of the Fermi level it is lowest (0.074) at +1.45 eV."]}, "run_times": {"this_property": ["Our DFT code, r²SCAN single point with density of states (10 atoms, 10×10×10 k-mesh, 18×18×18 k-mesh for the density of states): 1.9 min on 16 vCPUs (Intel Xeon)."]}}